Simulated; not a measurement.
{"formula": "Rh5Cu", "space_group": "P4/mmm", "property": "electric field gradients and quadrupole couplings", "method": {"name": "r²SCAN", "program": "dft", "known_error": "In our tests on 74 crystals, 83 quadrupole couplings of various elements lay typically 10% from the measured ones, and within 25% four times in five, though small ones can be far off."}, "notes": ["The gradients are for atoms at rest. Vzz is the tensor's principal value of largest size. A coupling is the size of eQVzz/h, for the isotope's tabulated quadrupole moment Q (Stone, IAEA, INDC(NDS)-0833, 2021). A site's number counts its element's sites in the structure's order."], "caution": "Some of these results are doubtful; see the notes after them.", "structure": {"cell": {"a": 2.688, "c": 11.131}, "sites": [["Rh", "1a", 0, 0, 0], ["Rh", "2g", 0, 0, 0.3382], ["Rh", "2h", 0.5, 0.5, 0.1716], ["Cu", "1d", 0.5, 0.5, 0.5]], "relaxed_in": "r²SCAN", "starting_structure": "a calculated one from the Alexandria database"}, "values": {"sites": {"Rh1": {"Vzz_1e21_V_per_m2": 0.37, "asymmetry": 0.0}, "Rh2": {"Vzz_1e21_V_per_m2": 0.29, "asymmetry": 0.0}, "Rh3": {"Vzz_1e21_V_per_m2": -1.03, "asymmetry": 0.0}, "Cu": {"Vzz_1e21_V_per_m2": 0.28, "asymmetry": 0.0, "Vzz_axis": "along c", "isotope": "63Cu", "quadrupole_coupling_size_MHz": 1.51, "highest_NQR_line_MHz": 0.755}}}, "ground_state": {"method": "r²SCAN", "program": "dft", "energy_above_hull_meV_per_atom": 35, "magnetic_order": "none"}, "notes_on_the_results": {"notes": ["At Cu, a coarser mesh of k-points changes the gradient by 9%.", "By Löwdin's projections, Cu's d orbitals hold 9.68 electrons, and dxy + dx²−y² − (dxz + dyz)/2 − dz² is +0.03, with z along the axis of Vzz. These counts move charge from anions to cations, so they compare only between sites with like neighbours, and to about 0.03 electron. A positive imbalance makes Vzz more positive, but uneven p orbitals, which aren't counted, often outweigh it.", "At Rh1, Rh2 and Rh3, a coarser mesh of k-points may change the gradient by up to a quarter, or by 0.04 × 10²¹ V/m² where it is small."]}, "run_times": {"this_property": ["r²SCAN single point with electric field gradients (6 atoms, 4,840 k-points): 9 s on 16 vCPUs (AMD EPYC).", "r²SCAN single point with electric field gradients (6 atoms, 2,312 k-points): 28 s on 4 vCPUs (AMD EPYC).", "r²SCAN single point (6 atoms, 1,014 k-points): 18 s on 4 vCPUs (AMD EPYC).", "Together these used 5.5 vCPU-minutes."]}}